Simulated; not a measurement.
{"formula": "C12H14CuN4O5", "space_group": "C2", "property": "Bader charges", "method": {"name": "r²SCAN+rVV10, with Bader's analysis of the density", "program": "our DFT code", "known_error": "In our tests on over 100 crystals, our DFT code's and VASP's mean charges of an element differed by 0.01 e in the median, and by about 0.3 e at most, in perchlorates, where our DFT code's match a calculation with all the electrons."}, "notes": ["Sites are numbered by element in the order of the structure's list, and are given only where an element's atoms differ by 0.05 e or more.", "A Bader charge is not an oxidation state: in a salt it's usually smaller, and in an alloy it also counts how the atoms share the space.", "Our own script averages the atoms' charges, and gives any maximum of the density on a bond between two like atoms of a non-metal or metalloid to those atoms.", "The remaining notes are on the crystal's structure and ground state.", "r²SCAN binds monovalent Cu in oxides too weakly against divalent Cu and the metal, by about 0.1 eV for each Cu atom in our test against measurement. So it makes Cu₂O unstable against CuO and Cu, though the real one is stable.", "Without a U, the gap in r²SCAN+rVV10 of a compound with moments on an open d shell can be several times too narrow.", "r²SCAN+rVV10 can choose the wrong magnetic order, or give one to a crystal that really has none."], "structure": {"cell": {"a": 16.596, "b": 6.108, "c": 6.791, "beta": 107.47}, "sites": [["Cu", "2a", 0, 0.0114, 0], ["C", "4c", 0.0052, 0.8362, 0.3897], ["C", "4c", 0.1588, 0.7835, 0.0741], ["C", "4c", 0.1732, 0.1149, 0.2432], ["C", "4c", 0.2029, 0.3912, 0.7129], ["C", "4c", 0.2416, 0.5832, 0.6679], ["C", "4c", 0.2432, 0.7377, 0.156], ["O", "2a", 0, 0.3767, 0], ["O", "4c", 0.0122, 0.012, 0.7129], ["O", "4c", 0.0286, 0.6616, 0.3305], ["N", "4c", 0.1197, 0.3572, 0.6368], ["N", "4c", 0.1228, 0.9699, 0.1138], ["H", "4c", 0.0082, 0.4734, 0.1185], ["H", "4c", 0.0826, 0.4661, 0.5364], ["H", "4c", 0.0916, 0.2222, 0.673], ["H", "4c", 0.1171, 0.6672, 0.972], ["H", "4c", 0.1427, 0.2625, 0.2731], ["H", "4c", 0.2042, 0.7073, 0.5667], ["H", "4c", 0.2319, 0.0846, 0.8814]], "relaxed_in": "r²SCAN+rVV10", "starting_structure": "a measured one from the Crystallography Open Database"}, "values": {"mean_charges_e": {"Cu": 1.19, "C": 0.54, "O": -1.25, "N": -1.34, "H": 0.28}, "charges_of_unlike_sites_e": {"C1": 1.74, "C2": 0.5, "C3": 0.51, "C4": 0.56, "C5": -0.03, "C6": -0.02, "O1": -1.26, "O2": -1.22, "O3": -1.27, "H1": 0.63, "H2": 0.5, "H3": 0.49, "H4": 0.08, "H5": 0.09, "H6": 0.07, "H7": 0.07}, "mean_basin_volumes_Å3": {"Cu": 10.4, "C": 9.4, "O": 15.9, "N": 14.5, "H": 4.6}}, "ground_state": {"method": "r²SCAN+rVV10", "program": "our DFT code", "energy_above_hull_meV_per_atom": 169, "magnetic_order": "antiferromagnetic"}, "run_times": {"this_property": ["Our DFT code, r²SCAN+rVV10 single point with Bader charges (72 atoms, 60 k-points, spin-polarised): 2.5 min on 16 vCPUs (AMD EPYC)."]}}